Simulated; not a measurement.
{"formula": "Ba2BiPaO6", "space_group": "Fm-3m", "property": "refractive index and optical absorption", "method": {"name": "r²SCAN by independent particles, moved to HSE06's gap, without excitons, local fields, phonons or spin–orbit coupling", "program": "dft", "known_error": "In our tests on 54 crystals with direct gaps over 1.2 eV, it missed the refractive index measured below the gap by 3% on average, while Abbe numbers were about a quarter too high, and absorption near the edge was often only half the measured."}, "notes": ["If p, d or f levels of Bi and Pa form a band edge, spin–orbit coupling mixes them, which can brighten a weak or forbidden transition, though not one that parity forbids. r²SCAN misplaces the f levels of Pa, so the transitions from or to them are unreliable.", "The onsets share the error of HSE06's gap. In our three tests on gaps that end in an empty f level, HSE06 without spin–orbit coupling lay 0 to 1.1 eV above the measured optical gap.", "The remaining notes are on the crystal's structure and ground state.", "Few compounds of Pa have been made, so a missing competing phase is likelier than usual.", "Where empty 5f levels set the gap, that in r²SCAN can be far narrower than a hybrid functional's, and we haven't tested it against measurement.", "With spin–orbit coupling a gap in r²SCAN is usually too narrow, so it needn't be nearer the real one than the gap without."], "caution": "Some of these results are doubtful; see the notes after them.", "structure": {"cell": {"a": 8.945}, "sites": [["Ba", "8c", 0.25, 0.25, 0.25], ["Bi", "4a", 0, 0, 0], ["Pa", "4b", 0.5, 0.5, 0.5], ["O", "24e", 0.2586, 0, 0]], "relaxed_in": "r²SCAN", "starting_structure": "a calculated one from the Alexandria database"}, "values": {"refractive_index_at_long_wavelengths": 2.09, "electronic_permittivity": 4.37, "refractive_index_at_589_nm": 2.15, "abbe_number": 26, "onset_of_direct_absorption_at_1_per_μm_eV": 4.6, "onset_above_band_gap_eV": 0.99, "onset_of_direct_absorption_at_10_per_μm_eV": 4.78, "direct_absorption_at_589_nm_per_μm": 0, "efficiency_of_an_ideal_solar_cell_0.5_μm_thick_by_direct_absorption_percent": 0.0}, "ground_state": {"method": "r²SCAN", "program": "dft", "energy_above_hull_meV_per_atom": 64, "magnetic_order": "none"}, "notes_on_the_results": {"notes": ["Every transition is moved up by 1.28 eV, which makes the least direct gap 3.77 eV, as in HSE06. The band gap in HSE06 is 3.61 eV, and without phonons nothing is absorbed between the two.", "The transition across r²SCAN's least direct gap, at L, is forbidden or nearly so: its Kane energy 2|p|²/m is under 0.01 eV. The first transition at that point whose mean Kane energy is 1 eV or more lies 1.34 eV higher.", "Direct absorption that is under 1 per μm, but can still matter in a thick piece, begins at the least direct gap of 3.77 eV.", "Up to 11 eV, the mean ε₂, smoothed by 0.1 eV, has peaks of 4.8 at 5.1 eV, 3.0 at 5.8 eV and 9.0 at 7.8 eV.", "Spin–orbit coupling, which is left out, narrows the least direct gap by 0.23 eV, and may move the onsets by as much."]}, "run_times": {"this_property": ["HSE06 single point with band energies (10 atoms, 4×4×4 k-mesh, bands at 1 k-point): 27 s on 16 vCPUs (Intel Xeon).", "r²SCAN single point with independent-particle optics (10 atoms, 5×5×5 k-mesh, 100 bands, k·p interpolation between the k-points): 30 s on 4 vCPUs (Intel Xeon).", "r²SCAN single point with independent-particle optics (10 atoms, 5×5×5 k-mesh, 1 k-point for the optics, 38 empty bands): 11 s on 4 vCPUs (Intel Xeon).", "Together these used 9.9 vCPU-minutes."]}}